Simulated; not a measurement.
{"formula": "CsMgH3", "space_group": "Pmmn", "property": "elastic stiffness", "method": {"name": "r²SCAN, from the stresses under strains of about 1% with the atoms relaxed, at 0 K", "program": "dft", "known_error": "In our tests of r²SCAN on semiconductors and insulators without moments, the bulk modulus was typically 6% from the measured one (167 crystals), and the shear modulus 4%, mostly too high (57)."}, "notes": ["The constants are the independent ones, in Voigt's notation, with x along a and y in the plane of a and b.", "The first three moduli are a polycrystal's, as Hill's means of Reuss's and Voigt's bounds, and they give the sound speeds and the Debye temperature. The hydrostatic bulk modulus is a single crystal's, in the limit of zero pressure. The minimum conductivity is Cahill's estimate of what vibrations alone would carry in the same solid fully disordered, at high temperature, and isn't the crystal's.", "An elastically stable crystal can still have unstable vibrations.", "The remaining notes are on the crystal's structure and ground state.", "The gap in r²SCAN is typically 20 to 30% too narrow, by our tests."], "structure": {"origin_choice": 2, "cell": {"a": 6.112, "b": 9.944, "c": 8.55}, "sites": [["Cs", "2a", 0.25, 0.25, 0.1802], ["Cs", "4e", 0.25, 0.0261, 0.662], ["Mg", "2b", 0.25, 0.75, 0.3629], ["Mg", "4e", 0.25, 0.6103, 0.0723], ["H", "2b", 0.25, 0.75, 0.9053], ["H", "4c", 0, 0, 0], ["H", "4e", 0.25, 0.5522, 0.2915], ["H", "4f", 0.5161, 0.25, 0.4971], ["H", "4f", 0.5497, 0.25, 0.8342]], "relaxed_in": "r²SCAN", "starting_structure": "a measured one, of the deuterated compound, from the Crystallography Open Database"}, "values": {"bulk_modulus_GPa": 21.0, "shear_modulus_GPa": 16.4, "young_modulus_GPa": 39.0, "poisson_ratio": 0.19, "elastically_stable": true, "elastic_constants_GPa": {"C11": 47.4, "C12": 8.1, "C13": 9.2, "C22": 51.2, "C23": 9.7, "C33": 37.6, "C44": 17.4, "C55": 13.7, "C66": 15.5}, "density_g_per_cm3": 3.07, "hydrostatic_bulk_modulus_GPa": 20.8, "bulk_modulus_bounds_GPa": [20.8, 21.1], "shear_modulus_bounds_GPa": [16.2, 16.6], "universal_anisotropy_index": 0.13, "bulk_over_shear_modulus": 1.28, "young_moduli_along_x_y_z_GPa": [44.5, 48.0, 34.5], "linear_compressibilities_along_x_y_z_per_TPa": [15.0, 13.5, 19.4], "longitudinal_sound_speed_km_per_s": 3.73, "transverse_sound_speed_km_per_s": 2.31, "mean_sound_speed_km_per_s": 2.55, "debye_temperature_K": 293, "minimum_lattice_thermal_conductivity_W_per_m_K": 0.69}, "ground_state": {"method": "r²SCAN", "program": "dft", "energy_above_hull_meV_per_atom": 0, "magnetic_order": "none"}, "run_times": {"this_property": ["r²SCAN relaxation in a fixed cell for the elastic constants (30 atoms, 54 k-points, 4 steps): 31 s on 4 vCPUs (AMD EPYC 9R45).", "r²SCAN relaxation in a fixed cell for the elastic constants, 6 runs (30 atoms, 54 k-points): from 11 s to 28 s (both of those: 4 steps) on 16 vCPUs, summing to 1.8 min.", "Together these used 30 vCPU-minutes."]}}